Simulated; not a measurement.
{"formula": "Ca2AlTiSi2O9F", "space_group": "P-1", "property": "relaxed structure and formation energy", "method": {"name": "r²SCAN", "program": "dft", "known_error": "On oxides and halides in our tests, it missed measured formation enthalpies by 0.07 eV per atom and volumes by 1% on average. Its competing phases and elements may have used any of our builds. Put on one zero, their energies agreed within 0.13 meV per atom in nine of ten, but about one magnetic run in fifty ended in another state."}, "notes": ["A learned potential took the relaxation's first steps, and DFT finished it. No distortion of lower symmetry was looked for, except any that an order of spins or orbitals brings, so the crystal may be unstable against one.", "The hull is built from a list of measured and predicted phases of these elements, in the same method. Most of those were relaxed by a learned potential and then loosely by DFT, which in a few left the potential's cell as it was.", "In our tests the cohesive energies of 22 transition metals missed by 0.4 eV per atom on average, and a compound carries its elements' errors in proportion.", "A label such as Ca1 counts that element's sites, in the structure's order.", "The relaxed crystal is itself among the listed phases, one from the Materials Project.", "In a wide-gap oxide of Ti, V, Nb, Ta, Mo or W, the gap in r²SCAN is typically 0 to 15% below the measured edge of absorption, by our tests."], "values": {"formation_energy_eV_per_atom": -3.377, "energy_above_hull_meV_per_atom": 3, "cohesive_energy_eV_per_atom": 6.39, "band_gap_eV": 3.64, "gap_is_direct": false, "least_direct_gap_eV": 3.66, "density_g_per_cm3": 3.49, "volume_Å3_per_atom": 11.14, "magnetic_order": "none", "dimensions_of_bonding": 3, "is_polar": false, "nearest_neighbours_Å": {"Si–O": 1.63, "Al–F": 1.84, "Ti–O": 1.85, "Ca–O": 2.25, "Ca–F": 2.29}, "neighbours": {"Ca1": "9 O (7 at 2.25 to 2.58 and 2 at 3.17 to 3.26 Å) and 1 Si at 3.05 Å [2 more O at 3.52 to 3.60 Å]", "Ca2": "1 F at 2.29 Å, 8 O (6 at 2.36 to 2.59 and 2 at 3.23 to 3.27 Å) and 1 Si at 2.98 Å [2 more O at 3.45 to 3.54 Å]", "Al1 and Al2": "2 F at 1.84 Å and 4 O at 1.87 to 1.92 Å [AlF₂O₄ octahedron]", "Ti1 and Ti2": "6 O at 1.85 to 2.02 Å [TiO₆ octahedron]", "Si1 and Si2": "4 O at 1.63 to 1.65 Å [SiO₄ tetrahedron, angles 102 to 113°]", "O1 and O5": "1 Si at 1.63 Å, 1 Al at 1.87 to 1.88 Å (Si–O–Al 143 to 146°) and 1 Ca at 2.36 to 2.39 Å", "O2 and O3": "1 Si at 1.63 to 1.64 Å, 1 Ti at 2.02 Å (Si–O–Ti 127°) and 2 Ca at 2.38 to 2.58 Å", "O4 and O9": "1 Si at 1.63 to 1.64 Å, 1 Ti at 1.98 to 1.99 Å (Si–O–Ti 141 to 144°) and 2 Ca (1 at 2.36 to 2.39 and 1 at 3.17 to 3.23 Å)", "O6 and O7": "1 Si at 1.64 to 1.65 Å, 1 Al at 1.91 to 1.92 Å (Si–O–Al 128 to 129°) and 2 Ca at 2.38 to 2.59 Å", "O8": "2 Ti at 1.85 and 1.86 Å (141° apart) and 1 Ca at 2.25 Å", "F": "2 Al at 1.84 Å (143° apart) and 1 Ca at 2.29 Å"}, "shortest_distances_of_other_pairs_Å": {"Al–Si": 3.2, "Ti–Si": 3.26, "Ca–Al": 3.3, "Ca–Ti": 3.34, "Al–Al": 3.49, "Ti–Ti": 3.49, "Si–Si": 3.74, "Ca–Ca": 3.9}, "lowest_mixture_of_other_formulas": [{"formula": "CaTiSiO5", "space_group": "P2_1/c", "share_of_atoms": 0.5, "formation_energy_eV_per_atom": -3.323, "structure_is_from": "the Materials Project"}, {"formula": "CaAlSiO4F", "space_group": "C2/c", "share_of_atoms": 0.5, "formation_energy_eV_per_atom": -3.435, "structure_is_from": "the Materials Project"}], "energy_above_that_mixture_meV_per_atom": 3}, "structure": {"cell": {"a": 5.388, "b": 6.99, "c": 10.32, "alpha": 106.65, "beta": 94.03, "gamma": 104.35}, "sites": [["Ca", "2i", 0.0024, 0.0847, 0.3319], ["Ca", "2i", 0.4986, 0.5844, 0.8357], ["Al", "1a", 0, 0, 0], ["Al", "1c", 0, 0.5, 0], ["Ti", "1f", 0.5, 0, 0.5], ["Ti", "1h", 0.5, 0.5, 0.5], ["Si", "2i", 0.023, 0.5902, 0.3353], ["Si", "2i", 0.4725, 0.9066, 0.1526], ["O", "2i", 0.0589, 0.4063, 0.8188], ["O", "2i", 0.1277, 0.8264, 0.442], ["O", "2i", 0.2344, 0.4589, 0.3391], ["O", "2i", 0.2449, 0.5392, 0.628], ["O", "2i", 0.2509, 0.9773, 0.8835], ["O", "2i", 0.26, 0.0385, 0.1486], ["O", "2i", 0.3544, 0.6644, 0.0524], ["O", "2i", 0.3911, 0.2155, 0.4662], ["O", "2i", 0.4447, 0.0977, 0.6926], ["F", "2i", 0.0988, 0.2844, 0.0356]], "relaxed_in": "r²SCAN", "before_relaxation": {"source": "a calculated one from the Materials Project", "space_group": "P-1", "cell": {"a": 5.445, "b": 7.091, "c": 10.419, "alpha": 106.5, "beta": 94.11, "gamma": 104.58}, "sites": [["Ca", "2i", 0.0038, 0.0842, 0.3323], ["Ca", "2i", 0.4977, 0.5837, 0.8351], ["Al", "1a", 0, 0, 0], ["Al", "1c", 0, 0.5, 0], ["Ti", "1f", 0.5, 0, 0.5], ["Ti", "1h", 0.5, 0.5, 0.5], ["Si", "2i", 0.0235, 0.5903, 0.3353], ["Si", "2i", 0.4727, 0.9067, 0.1523], ["O", "2i", 0.0591, 0.4087, 0.8193], ["O", "2i", 0.1278, 0.8264, 0.441], ["O", "2i", 0.2333, 0.4588, 0.3396], ["O", "2i", 0.2458, 0.5368, 0.6278], ["O", "2i", 0.2489, 0.9786, 0.8829], ["O", "2i", 0.2609, 0.0383, 0.1482], ["O", "2i", 0.3544, 0.665, 0.0524], ["O", "2i", 0.3928, 0.2158, 0.4667], ["O", "2i", 0.4444, 0.0954, 0.6922], ["F", "2i", 0.1003, 0.2849, 0.0358]]}}, "notes_on_the_results": {"notes": ["Through its 9 O, Ca1 shares edges with 4 Ca, 1 Al, 3 Ti and 3 Si, and corners with 1 Al, 1 Ti and 2 Si. Through its 8 O and 1 F, Ca2 shares edges with 4 Ca, 3 Al, 1 Ti and 3 Si, and corners with 1 Al, 1 Ti and 2 Si. Through its 4 O and 2 F, each Al shares edges with 4 Ca, and corners with 2 Ca, 2 Al (Al–F–Al 143°) and 4 Si. Through its 6 O, each Ti shares edges with 4 Ca, and corners with 2 Ca, 2 Ti (Ti–O–Ti 141°) and 4 Si. Through its 4 O, Si1 shares edges with 3 Ca, and corners with 2 Ca, 1 Al and 3 Ti. Through its 4 O, Si2 shares edges with 3 Ca, and corners with 2 Ca, 3 Al and 1 Ti.", "The formation energy is relative to fcc Ca, fcc Al, ω-Ti (lower in r²SCAN than its usual form), diamond Si, O₂ molecules and F₂ molecules.", "Another structure of this formula, one from the Materials Project in space group P1, lies 5 meV per atom below the crystal, which counts as a tie, and has nearly the same volume.", "No moments survive from a start with parallel spins.", "The band gap is indirect, from a point near k = (0.12, −0.07, 0.14) to Γ. At their nearest, the two edges' k-points lie 0.17 Å⁻¹ apart. The least direct gap lies at a point near k = (0.07, −0.01, 0.14). Here k is in the reciprocal axes of the conventional cell."]}, "run_times": {"relaxation_and_ground_state": ["The learned potential PET-MAD, first guess at the structure, which DFT may not use (32 atoms): 19 s on 4 vCPUs (AMD EPYC).", "r²SCAN single point, 2 runs (32 atoms): 10 s (30 k-points, spin-polarised) and 18 s (120 k-points) on 16 vCPUs (AMD EPYC).", "r²SCAN relaxation (32 atoms, 30 k-points, 4 steps): 12 s on 16 vCPUs (AMD EPYC).", "r²SCAN single point with band energies, 3 runs (32 atoms, 30 k-points): from 9 s (bands at 45 k-points) to 32 s (bands at 115 k-points) on 16 vCPUs (AMD EPYC), summing to 54 s.", "Together these used 26 vCPU-minutes."]}}